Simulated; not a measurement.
{"formula": "K2S", "space_group": "Fm-3m", "property": "the gap, split-off energies, and Rashba and valley splittings of an insulator", "method": {"name": "a study of the band edges with spin–orbit coupling, starting from the crystal as relaxed in r²SCAN+rVV10", "program": "dft", "settings": {"functional": "r2SCAN"}, "run_in": "r²SCAN with spin–orbit coupling", "as_run": ["The DFT code calculated the crystal again in r²SCAN with spin–orbit coupling, self-consistently and with no atom moved."], "in_general": "The DFT code finds the band edges self-consistently with spin–orbit coupling, on the ground state's structure. A Rashba or other linear coefficient is half the slope at which the spins' branches part, from where time reversal joins them. In r²SCAN, split-off energies lie typically 5% under the measurements in Carrier and Wei (arXiv:cond-mat/0403409). One giant Rashba splitting matches Sakano's photoemission (arXiv:1205.3005). The gaps are too narrow. The DFT code gives the levels and spins. Our own scripts take their differences and slopes, and take the crystal field out of a split-off energy by Hopfield's model."}, "notes": ["The DFT code calculated the crystal again in r²SCAN with spin–orbit coupling, self-consistently and with no atom moved.", "The crystal has an inversion, which with time reversal keeps every level twofold, so no band's spins are split."], "structure": {"cell": {"a": 7.358}, "sites": [["K", "8c", 0.25, 0.25, 0.25], ["S", "4a", 0, 0, 0]], "relaxed_in": "r²SCAN+rVV10", "starting_structure": "a measured one from the Crystallography Open Database"}, "values": {"band_gap_with_spin–orbit_coupling_in_r²SCAN_in_eV": 2.78, "split-off_energy_of_the_valence_edge_in_r²SCAN_in_eV": null, "spin_splitting_at_the_valence_edge_in_r²SCAN_in_meV": 0, "linear_coefficient_of_the_valence_edge's_spin_splitting_in_r²SCAN_in_eV_Å": 0, "share_of_Rashba's_pattern_in_the_valence_edge's_spins_in_r²SCAN_in_%": 0, "share_of_the_valence_edge's_spins_on_one_axis_in_r²SCAN_in_%": null, "overall_share_of_the_valence_edge's_spins_on_one_axis_in_r²SCAN_in_%": null, "split-off_energy_of_the_conduction_edge_in_r²SCAN_in_eV": null, "spin_splitting_at_the_conduction_edge_in_r²SCAN_in_meV": 0, "linear_coefficient_of_the_conduction_edge's_spin_splitting_in_r²SCAN_in_eV_Å": 0, "share_of_Rashba's_pattern_in_the_conduction_edge's_spins_in_r²SCAN_in_%": 0, "share_of_the_conduction_edge's_spins_on_one_axis_in_r²SCAN_in_%": null, "overall_share_of_the_conduction_edge's_spins_on_one_axis_in_r²SCAN_in_%": null, "valley_splitting_of_the_valence_edge_in_r²SCAN_in_meV": 0}, "notes_on_the_results": {"notes": ["Band gap with the coupling: 2.78 eV, indirect, from X to Γ, against 2.80 eV without it.", "Without the coupling, neither edge is a threefold level that lies clear of the other bands, so no split-off energy is given."]}, "run_times": {"this_calculation": ["r²SCAN single point, 2 runs (3 atoms): 1 s (5×5×5 k-mesh) and 1 s (7×7×7 k-mesh) on 4 vCPUs.", "r²SCAN single point with band energies, 2 runs (3 atoms, 5×5×5 k-mesh): 1 s (bands at 30 k-points) and 1 s (bands at 5 k-points) on 4 vCPUs.", "r²SCAN+SOC single point with band energies (3 atoms, 5×5×5 k-mesh, with a search for the band edges over many further k-points): 8 s on 4 vCPUs (AMD EPYC).", "Together these used 48 vCPU-seconds."]}}